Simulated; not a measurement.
{"formula": "Mg2HgZnS4", "space_group": "I-42m", "property": "doping limits", "method": {"name": "r²SCAN supercells of the charged native defects, at one k-point, corrected for their size, and set against HSE06's band edges", "program": "VASP 6.6.1, with our DFT code for the band edges and the permittivity, and pydefect 0.10.1 for the correction", "known_error": "Where two crystals' limits differed by 0.75 eV or more, the one with the lower value had reached the higher measured carrier density in 26 of 26 p-type pairs, mostly against three oxides, and 36 of 47 n-type ones, and in wide gaps the limits can be too hopeful by 0.7 eV or more."}, "notes": ["A limit is the Fermi level at which the first of these native defects costs nothing, and says nothing of whether a dopant dissolves or is shallow.", "The remaining notes are on the crystal's structure and ground state.", "The gap in r²SCAN is typically 20 to 30% too narrow, by our tests."], "structure": {"cell": {"a": 5.691, "c": 11.155}, "sites": [["Mg", "4d", 0, 0.5, 0.25], ["Hg", "2a", 0, 0, 0], ["Zn", "2b", 0, 0, 0.5], ["S", "8i", 0.2326, 0.2326, 0.374]], "relaxed_in": "r²SCAN", "starting_structure": "a calculated one from the Alexandria database"}, "values": {"host_band_gap_eV": 2.79, "p_type_limit_above_valence_band_eV": 0.36, "n_type_limit_below_conduction_band_eV": 0.06, "growth_for_these_limits": "the best for each doping"}, "ground_state": {"method": "r²SCAN", "program": "our DFT code", "energy_above_hull_meV_per_atom": 29, "magnetic_order": "none"}, "notes_on_the_results": {"notes": ["The limits are from vacancies of Mg, Hg, Zn and S; interstitial Mg, Hg, Zn and S; the antisites S on Mg, S on Hg, S on Zn, Mg on S, Hg on S and Zn on S. Net charges are in brackets, with any spin. With its electrons paired, each is taken at its usual charges, or, if it has none, at growing charges of both signs, up to one that is too great for it, and beyond 4 only as far as its ions' full charges lead. Unpaired electrons are tried where one of those states has a level for them. A listed state needn't be the defect's stable one anywhere in the gap, and at a high charge may include carriers that the host traps beside it. The supercell has 48 atoms, and its images lie 10.6 Å apart. There, at one mean-value k-point, away from Γ, VASP relaxed 76 defect structures with PBEsol, and then, with r²SCAN, each defect's best at each charge that it held. A relaxation stops, often at its first step in the second functional, once it is predicted to gain under 4 meV more in the first or 8 meV in the second, and that gain is counted. One that runs out of steps may have up to 50 meV left. The size correction (after Kumagai and Oba) uses a static permittivity of 9.2 to 9.3 by axis.", "Aligned by the mean electrostatic potential, HSE06's valence-band top lies 0.43 eV below r²SCAN's, and its conduction-band bottom 0.18 eV above r²SCAN's, whose gap is 2.18 eV with the supercell's settings. These values leave out spin–orbit coupling, which hardly changes the ground state's gap. The chemical potentials are bounded by the crystal's competing phases, calculated in our DFT code with r²SCAN at 0 K. Any lower form of its own formula is ignored. These energies put the crystal 29 meV per atom above its competing phases of other formulas, which is within the functional's error, so it is taken as level with them, which narrows the chemical potentials' range or fixes them.", "p-type limit: 0.36 eV, counted from the valence-band top into the gap. With the Fermi level there, interstitial Hg (2+) costs nothing. This is with chemical potentials, counted from the elements at 0 K, of −3.35 eV for Mg, −0.48 eV for Hg, −1.96 eV for Zn and 0.00 eV for S, in equilibrium with elemental S, solid HgS from the Materials Project, solid MgS from the Materials Project and solid ZnS from the Materials Project.", "In that growth, with the Fermi level at the valence-band top, the formation energies, in the order in which the donors would pin it, are −0.72 eV for interstitial Hg (2+), −0.70 eV for interstitial Zn (2+), −0.61 eV for interstitial Mg (2+), 0.07 eV for the S vacancy (2+), 0.40 eV for S on Mg (3+, spin 1/2), 0.29 eV for Hg on S (2+), 0.60 eV for S on Zn (3+, spin 1/2), 0.90 eV for Zn on S (4+), 0.48 eV for S on Mg (2+), 1.00 eV for S on Mg (4+), 1.21 eV for S on Zn (4+), 1.26 eV for Mg on S (4+), 0.80 eV for S on Zn (2+), 0.94 eV for S on Hg (2+), 1.77 eV for Zn on S (3+, spin 1/2), 1.91 eV for Mg on S (3+, spin 1/2), 1.89 eV for Zn on S (2+), 0.96 eV for S on Mg (+, spin 1/2), 2.01 eV for Mg on S (2+), 1.28 eV for S on Zn (+, spin 1/2), 1.32 eV for interstitial Hg (+, spin 1/2), 1.38 eV for S on Hg (+, spin 1/2), 1.64 eV for interstitial Mg (+, spin 1/2), 2.31 eV for Hg on S (+, spin 1/2) and 3.98 eV for Zn on S (+, spin 1/2). Where a defect costs more at a greater charge, by these energies it never takes that charge with the Fermi level in the gap. Interstitial Hg (2+) has 2 S at 2.35 Å, and one Hg atom has moved 1.4 Å away from it.", "n-type limit: 0.06 eV, counted from the conduction-band bottom into the gap. With the Fermi level there, the Mg vacancy (2−) costs nothing. The mean of this limit and that from DD-RSH-CAM's edge is too near zero to tell whether n-type doping is hindered. This is with chemical potentials, counted from the elements at 0 K, of −2.87 eV for Mg, 0.00 eV for Hg, −1.48 eV for Zn and −0.48 eV for S, in equilibrium with elemental Hg, solid HgS from the Materials Project, solid MgS from the Materials Project and solid ZnS from the Materials Project.", "In that growth, with the Fermi level at the conduction-band bottom, the formation energies, in the order in which the acceptors would pin it, are −0.11 eV for the Mg vacancy (2−), −0.01 eV for the Zn vacancy (2−), 0.06 eV for the Hg vacancy (2−), 1.76 eV for S on Mg (2−), 2.25 eV for interstitial S (2−), 4.28 eV for Hg on S (3−, spin 1/2), 1.46 eV for the Mg vacancy (−, spin 1/2), 3.17 eV for the S vacancy (2−), 3.37 eV for Hg on S (2−), 1.90 eV for the Zn vacancy (−, spin 1/2), 1.99 eV for the Hg vacancy (−, spin 1/2), 8.09 eV for Zn on S (4−), 4.27 eV for Zn on S (2−), 2.19 eV for S on Mg (−, spin 1/2), 2.59 eV for interstitial S (−, spin 1/2), 6.27 eV for Mg on S (2−), 3.50 eV for Hg on S (−, spin 1/2), 4.35 eV for Zn on S (−, spin 1/2) and 5.98 eV for Mg on S (−, spin 1/2). Where a defect costs more at a greater charge, by these energies it never takes that charge with the Fermi level in the gap. For S on Mg (4−), a lower form of Mg on S (2−), Mg on S (4−), a lower form of Hg on S (2−), Hg on S (4−) and a lower form of Zn on S (4−) there is only a rough estimate from PBEsol, by which each would pin the Fermi level later. Around the Mg vacancy (2−), its 4 nearest S (at first 2.45 Å away) move about 0.05 Å inwards.", "HSE06 often falls short in a gap this wide. DD-RSH-CAM, a hybrid whose exact exchange follows the crystal's screening in r²SCAN, puts the band edges 3.5 eV apart, by our DFT code and without spin–orbit coupling. With its edges in place of HSE06's, the same defects would give a p-type limit of 0.81 eV and an n-type limit of 0.34 eV. In our tests on four oxides and nitrides, published n-type limits lay within about 0.2 eV of DD-RSH-CAM's, and three p-type ones between the two hybrids'.", "S on Hg (4+), S on Hg (3+), Hg on S (4+) and Hg on S (3+) are left out, since each doesn't hold that charge here, and takes electrons from the valence band or from distant atoms. The S vacancy (−) and Zn on S (3−) are left out, since each doesn't hold that charge here, and gives electrons to the conduction band or to distant atoms. Whether a defect holds a charge was tested only in PBEsol or r²SCAN, so a state that is left out might be held with the Fermi level between r²SCAN's band edge and HSE06's. Both limits lie beyond r²SCAN's own band edges, so such a state could pin the Fermi level sooner. A hole or an electron in a wide orbital that is made of a band's own states is taken to move with that band's edge from r²SCAN to HSE06. The formation energies above include that change, which is 0.43 eV for the Hg vacancy (−, spin 1/2) and 0.43 eV for the Zn vacancy (−, spin 1/2)."]}, "run_times": {"this_property": ["Our DFT code, r²SCAN single point (8 atoms, 75 k-points): 4 s on 4 vCPUs (AMD EPYC).", "Our DFT code, HSE06 single point (8 atoms, 75 k-points): 25 s on 16 vCPUs (AMD EPYC).", "Our DFT code, r²SCAN single point with band energies (8 atoms, 5×5×5 k-mesh, bands at 4 k-points): 6 s on 4 vCPUs (AMD EPYC).", "Our DFT code, r²SCAN DFPT Γ-point phonons, permittivity and Born charges with their ground state (8 atoms, 75 k-points, further k-points of its own for the field's response): 23 s on 16 vCPUs (AMD EPYC).", "pydefect, finite-size charge corrections, 120 runs: 2 to 4 s each on 4 vCPUs, summing to 4.7 min.", "Our DFT code, r²SCAN DFPT permittivity and Born charges with their ground state (8 atoms, 75 k-points, further k-points of its own for the field's response): 35 s on 4 vCPUs (AMD EPYC).", "Our DFT code, RPA@r²SCAN dielectric matrix at one q-point with its ground state (8 atoms, 4 k-points, 754 empty bands, 150 eV screening cutoff): 17 s on 16 vCPUs (AMD EPYC).", "Our DFT code, DD-RSH-CAM single point (8 atoms, 75 k-points): 33 s on 16 vCPUs (AMD EPYC).", "Its runs, timed or not, include those on the perfect crystal, and any on an element, but not those behind its hull of competing phases."]}}